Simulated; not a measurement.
{"formula": "SrLa5Se6", "space_group": "C2/m", "property": "electric field gradients and quadrupole couplings", "method": {"name": "r²SCAN+rVV10", "program": "dft", "known_error": "In our tests on 74 crystals, 83 quadrupole couplings of various elements lay typically 10% from the measured ones, and within 25% four times in five, though small ones can be far off."}, "caution": "Some of these results are doubtful; see the notes after them.", "structure": {"cell": {"a": 7.466, "b": 12.942, "c": 7.47, "beta": 109.52}, "sites": [["Sr", "2a", 0, 0, 0], ["La", "2d", 0, 0.5, 0.5], ["La", "4g", 0, 0.3335, 0], ["La", "4h", 0, 0.1659, 0.5], ["Se", "4i", 0.2499, 0, 0.7512], ["Se", "8j", 0.2501, 0.3334, 0.7494]], "relaxed_in": "r²SCAN+rVV10", "starting_structure": "a calculated one from the Alexandria database"}, "values": {"sites": null}, "ground_state": {"method": "r²SCAN+rVV10", "program": "dft", "energy_above_hull_meV_per_atom": 22, "magnetic_order": "none"}, "notes_on_the_results": {"notes": ["The gradients are for atoms at rest. Vzz is the tensor's principal value of largest size, in 10²¹ V/m², and η its asymmetry. C_Q is the size of eQVzz/h, for ¹³⁹La, which has spin 7/2 and Q = +206 mb (Stone, IAEA, INDC(NDS)-0833, 2021). A site's number counts its element's sites in the structure's order. None is given as a value, since a gradient at La didn't settle.", "At La1, Vzz = −0.73 towards a neighbouring Se and η = 0.19, so ¹³⁹La has C_Q = 3.61 MHz and its highest NQR line at 0.771 MHz. A coarser mesh of k-points changes it by 11%.", "The gradient at La2 didn't settle, since its Vzz of about +0.24 changes by 0.07 on a coarser mesh of k-points.", "At La3, Vzz = +0.41 towards a neighbouring Se and η = 0.37, so ¹³⁹La has C_Q = 2.05 MHz and its highest NQR line at 0.433 MHz. A coarser mesh of k-points changes it by 15%.", "Vzz at other sites: Sr −0.20, Se1 +0.34, Se2 −0.45.", "At another element's site that isn't called unsure, a coarser mesh of k-points may change the gradient by up to a quarter, or by 0.04 × 10²¹ V/m² where it is small."]}, "run_times": {"this_property": ["r²SCAN+rVV10 single point with electric field gradients, 2 runs (12 atoms): 22 s (288 k-points) and 31 s (576 k-points) on 16 vCPUs (AMD EPYC)."]}}